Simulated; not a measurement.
{"formula": "Sc2NiRh5B2", "space_group": "P4/mbm", "property": "Bader charges", "method": {"name": "r²SCAN, with Bader's analysis of the density", "program": "our DFT code", "known_error": "In our tests on over 100 crystals, our DFT code's and VASP's mean charges of an element differed by 0.01 e in the median, and by about 0.3 e at most, in perchlorates, where our DFT code's match a calculation with all the electrons."}, "notes": ["Sites are numbered by element in the order of the structure's list, and are given only where an element's atoms differ by 0.05 e or more.", "A Bader charge is not an oxidation state: in a salt it's usually smaller, and in an alloy it also counts how the atoms share the space.", "Our own script averages the atoms' charges, and gives any maximum of the density on a bond between two like atoms of a non-metal or metalloid to those atoms.", "Electrons between the atoms, as in an electride, count as an atom's unless the density has a maximum there.", "The remaining notes are on the crystal's structure and ground state.", "r²SCAN can give a metal moments that are too large, or that the real one lacks, and can choose the wrong order."], "structure": {"cell": {"a": 9.222, "c": 3.036}, "sites": [["Sc", "4g", 0.1755, 0.6755, 0], ["Ni", "2a", 0, 0, 0], ["Rh", "2c", 0, 0.5, 0.5], ["Rh", "8j", 0.0707, 0.2152, 0.5], ["B", "4g", 0.3738, 0.8738, 0]], "relaxed_in": "r²SCAN", "starting_structure": "a calculated one from the Alexandria database"}, "values": {"mean_charges_e": {"Sc": 1.64, "Ni": 0.09, "Rh": -0.63, "B": -0.12}, "charges_of_unlike_sites_e": {"Rh1": -0.59, "Rh2": -0.64}, "mean_basin_volumes_Å3": {"Sc": 9.7, "Ni": 11.6, "Rh": 16.7, "B": 7.4}}, "ground_state": {"method": "r²SCAN", "program": "our DFT code", "energy_above_hull_meV_per_atom": 24, "magnetic_order": "ferromagnetic"}, "run_times": {"this_property": ["Our DFT code, r²SCAN single point with Bader charges (20 atoms, 352 k-points, spin-polarised): 98 s on 16 vCPUs (Intel Xeon)."]}}